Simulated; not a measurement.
{"material": "amorphous C₉₁H₉ at 2.771 g/cm³", "family": "covalent amorphous films", "design": {"base": "C", "second": "H", "second_percent": 9, "third": null, "third_percent": 0, "fourth": null, "fourth_percent": 0, "packing": 84}, "nominal_atomic_percent": {"C": 91.0, "H": 9.0}, "method": "One cell of this glass, which learned potentials quenched from the melt and DFT then relaxed. One cell's values scatter about the glass's. Springs hindered gas molecules from forming while it was hot, and where there is Si they also hinder any O from bonding to C or H. The density is an input. So fast a quench leaves far more dangling bonds than a real film has, and the composition may really crystallise or unmix. VASP then calculated the cells in r²SCAN+rVV10 at one k-point, without spin. A cell counts as relaxed if no force is over 0.15 eV/Å. A learned potential proposes how the ions follow a strain or a field, and directions in which it slides are pinned. That can leave one cell's modulus a fifth too high. The moduli are Voigt's averages, an upper bound. Neighbours are counted within 0.4 Å of the sum of their covalent radii but not across four-membered rings, and their means are over the atoms other than hydrogen. The mean bond length averages each kind of bond's median, and leaves out bonds to hydrogen. The formation energy is from the elements' crystals and molecules, whose runs had their own cutoff and k-meshes, with no correction. The electrons' responses are plain r²SCAN's. The spectrum is of independent electrons on a finer mesh, with the empty bands raised by HSE06's shift. The index is at 633 nm, from ε∞ in a finite field, with that spectrum's dispersion. A defect's absorption can pull a cell's index below √ε∞.", "check_against_measurements": {"summary": "Against measurements on deposited films, at their measured densities, this method's mean error, and its root-mean-square error in a change, were: Young's modulus 15% high and 31% (9 cases, and 4 with no value); index 31% high and 76% (10 cases, and 7 with no value); dielectric constant κ 4% low and 23% (13 cases, and 1 with no value). Over amorphous materials of all sorts, they were 1% high and 2% for 50 bond lengths, and 1% high and 13% for 53 coordination numbers. The index did no better than predicting no change. No formation energy or thermal conductivity was compared.", "properties": {"Young's modulus": {"bar": "missed, with an error in a change of 31%, against a bar of 22% and 143% for predicting no change", "least_change_taken_as_resolved": "37%"}, "dielectric constant κ": {"bar": "missed, with an error in a change of 23%, against a bar of 15% and 40% for predicting no change", "least_change_taken_as_resolved": "27%"}, "mean bond length": {"bar": "missed, with an error in a change of 2.7% among films, against a bar of 2% and 22% for predicting no change", "least_change_taken_as_resolved": "4%"}, "mean coordination number": {"bar": "missed, with an error in a change of 13% (15% among films), against a bar of 10% and 69% for predicting no change", "least_change_taken_as_resolved": "17%"}}, "failed": {"refractive index": "an error in a change of 76%, against a bar of 3.5% and 18% for predicting no change"}}, "atoms_in_the_cell": {"C": 100, "H": 10}, "density_g_per_cm3": 2.771, "youngs_modulus_gpa": 494.376, "mean_coordination": 3.46, "mean_bond_length_angstrom": 1.506, "formation_energy_ev_per_atom": 0.531, "pressure_gpa": 6.351, "bulk_modulus_gpa": 283.499, "shear_modulus_gpa": 204.396, "failures": [], "structure_from_the_learned_potential": {"cubic_cell_side_angstrom": 8.987, "positions_angstrom": {"C": [[3.213, 5.749, 4.827], [2.597, 0.125, 2.938], [5.898, 1.762, 5.476], [1.235, 3.023, 7.492], [4.729, 7.779, 8.379], [2.503, 2.852, 5.147], [0.962, 5.791, 7.227], [6.186, 2.524, 4.193], [8.587, 4.702, 2.075], [5.412, 0.099, 3.028], [8.024, 8.223, 5.054], [3.241, 7.755, 3.267], [7.079, 3.535, 4.922], [1.466, 2.024, 5.393], [2.727, 3.454, 3.857], [5.423, 4.026, 8.518], [1.602, 8.061, 8.977], [3.321, 1.281, 8.863], [6.62, 0.21, 3.597], [5.274, 5.5, 8.97], [8.744, 4.943, 6.822], [0.322, 7.139, 7.011], [7.25, 8.174, 8.253], [1.484, 6.802, 1.934], [2.84, 4.528, 1.308], [8.219, 5.318, 0.891], [1.152, 8.304, 7.478], [8.267, 0.938, 5.193], [4.097, 5.382, 5.829], [6.346, 5.279, 6.526], [7.511, 5.494, 7.573], [4.834, 7.71, 3.074], [7.251, 8.543, 0.592], [2.571, 4.808, 8.85], [2.805, 2.62, 2.739], [6.612, 2.879, 6.312], [2.834, 0.977, 7.351], [8.983, 7.068, 5.49], [5.404, 5.897, 1.392], [8.263, 7.563, 2.701], [8.159, 1.027, 6.76], [7.122, 8.92, 7.056], [2.692, 7.156, 4.671], [5.562, 7.485, 5.531], [4.976, 7.24, 1.671], [8.973, 3.508, 7.073], [7.933, 7.635, 1.364], [7.42, 4.785, 8.929], [4.742, 1.238, 2.405], [1.132, 7.326, 4.449], [8.414, 3.367, 4.149], [3.316, 1.264, 2.879], [1.354, 5.572, 8.659], [0.192, 5.358, 3.139], [7.581, 8.175, 3.694], [6.007, 5.091, 2.445], [0.447, 1.461, 2.857], [6.929, 1.238, 4.546], [8.51, 1.986, 0.591], [6.855, 8.164, 5.94], [0.44, 0.705, 7.536], [3.858, 1.659, 6.599], [4.799, 0.936, 5.924], [2.263, 3.465, 8.302], [1.119, 0.22, 0.842], [6.917, 5.058, 5.079], [5.177, 6.25, 6.507], [2.914, 3.174, 1.479], [1.059, 6.766, 0.533], [6.636, 3.605, 0.338], [0.327, 0.998, 0.038], [4.508, 0.718, 0.789], [7.781, 2.488, 7.209], [0.523, 6.809, 3.086], [8.468, 5.492, 5.372], [8.053, 6.925, 8.013], [0.098, 4.688, 4.316], [5.576, 6.891, 4.095], [0.287, 1.871, 4.431], [6.153, 5.66, 3.818], [2.884, 2.51, 0.2], [2.791, 6.783, 2.282], [7.565, 2.605, 8.737], [2.943, 4.827, 3.735], [5.686, 3.969, 6.945], [1.271, 0.453, 2.263], [1.471, 1.666, 6.965], [6.486, 3.624, 2.023], [3.576, 2.989, 6.12], [8.61, 2.196, 1.996], [5.517, 2.634, 2.822], [3.156, 8.109, 5.765], [7.991, 3.412, 2.553], [4.395, 4.058, 6.211], [2.441, 8.622, 6.783], [4.675, 8.194, 0.694], [4.984, 6.492, 7.999], [4.518, 8.578, 5.633], [8.572, 6.681, 0.473], [2.955, 5.36, 2.414]], "H": [[0.646, 4.839, 0.037], [1.789, 5.599, 6.546], [6.839, 0.456, 0.98], [1.111, 8.407, 4.366], [5.371, 1.122, 0.243], [3.389, 5.262, 8.307], [2.672, 7.932, 0.029], [4.668, 8.527, 7.618], [4.55, 3.426, 8.73], [4.694, 3.298, 3.004]]}}, "structure_relaxed_by_dft": {"cubic_cell_side_angstrom": 8.987, "positions_angstrom": {"C": [[3.251, 5.762, 4.799], [2.584, 0.128, 2.949], [5.888, 1.778, 5.483], [1.251, 3.026, 7.471], [4.723, 7.807, 8.374], [2.508, 2.864, 5.139], [0.983, 5.803, 7.198], [6.162, 2.535, 4.196], [8.627, 4.663, 2.073], [5.356, 0.107, 3.077], [8.014, 8.265, 5.065], [3.218, 7.755, 3.305], [7.069, 3.537, 4.906], [1.459, 2.034, 5.397], [2.76, 3.462, 3.845], [5.414, 4.062, 8.53], [1.576, 8.054, 0.013], [3.293, 1.265, 8.889], [6.592, 0.212, 3.61], [5.278, 5.531, 8.97], [8.775, 4.945, 6.77], [0.301, 7.132, 7.022], [7.237, 8.125, 8.269], [1.469, 6.803, 1.934], [2.874, 4.531, 1.266], [8.288, 5.19, 0.887], [1.129, 8.303, 7.503], [8.247, 0.926, 5.213], [4.121, 5.376, 5.836], [6.359, 5.268, 6.531], [7.542, 5.421, 7.572], [4.788, 7.719, 3.092], [7.208, 8.475, 0.605], [2.611, 4.812, 8.801], [2.793, 2.62, 2.723], [6.626, 2.891, 6.305], [2.835, 0.965, 7.368], [8.962, 7.087, 5.496], [5.414, 5.911, 1.377], [8.217, 7.534, 2.712], [8.145, 1.038, 6.8], [7.105, 8.925, 7.094], [2.686, 7.163, 4.678], [5.574, 7.471, 5.561], [4.931, 7.237, 1.675], [0.045, 3.498, 6.962], [7.893, 7.56, 1.379], [7.6, 4.477, 8.865], [4.729, 1.244, 2.408], [1.116, 7.342, 4.455], [8.401, 3.355, 4.142], [3.286, 1.271, 2.856], [1.382, 5.566, 8.623], [0.211, 5.367, 3.144], [7.538, 8.184, 3.703], [5.987, 5.088, 2.467], [0.425, 1.445, 2.875], [6.909, 1.251, 4.562], [8.576, 2.071, 0.596], [6.854, 8.176, 5.97], [0.436, 0.716, 7.549], [3.855, 1.66, 6.598], [4.793, 0.947, 5.942], [2.323, 3.466, 8.232], [1.092, 0.222, 0.867], [6.922, 5.063, 5.072], [5.197, 6.252, 6.518], [2.918, 3.183, 1.459], [1.047, 6.729, 0.534], [6.528, 3.571, 0.427], [0.311, 1.032, 0.05], [4.49, 0.726, 0.801], [7.812, 2.528, 7.188], [0.511, 6.841, 3.086], [8.464, 5.506, 5.367], [8.036, 6.853, 8.029], [0.1, 4.701, 4.304], [5.57, 6.894, 4.113], [0.261, 1.875, 4.431], [6.157, 5.664, 3.815], [2.884, 2.508, 0.187], [2.789, 6.776, 2.283], [7.679, 2.879, 8.721], [3.017, 4.839, 3.703], [5.693, 3.968, 6.952], [1.255, 0.451, 2.277], [1.477, 1.645, 6.965], [6.465, 3.614, 2.04], [3.544, 2.997, 6.142], [8.618, 2.206, 1.996], [5.493, 2.631, 2.825], [3.149, 8.099, 5.777], [7.985, 3.401, 2.569], [4.4, 4.07, 6.215], [2.441, 8.598, 6.815], [4.663, 8.203, 0.697], [4.993, 6.522, 7.999], [4.524, 8.577, 5.626], [8.545, 6.594, 0.485], [2.994, 5.367, 2.375]], "H": [[0.702, 4.806, 8.973], [1.819, 5.651, 6.511], [6.838, 0.417, 0.994], [1.106, 8.429, 4.374], [5.353, 1.147, 0.257], [3.423, 5.29, 8.264], [2.656, 7.938, 0.038], [4.685, 8.561, 7.619], [4.507, 3.502, 8.705], [4.668, 3.298, 2.992]]}}, "run_times": ["melt and quenches on learned NEPs in LAMMPS, and an anneal on PET-MAD-S 1.6, 6 runs (108 to 110 atoms): 7,916 to 8,216 s each on 4 vCPUs (AMD EPYC).", "r²SCAN+rVV10 relaxation in VASP, 6 runs (108 to 110 atoms): 335 to 689 s each on 16 vCPUs (AMD EPYC, Intel Xeon).", "r²SCAN response to a field in VASP, with no result, 3 runs: 43 to 1,177 s each on 16 vCPUs (AMD EPYC, Intel Xeon).", "r²SCAN+rVV10 elastic constants in VASP, 6 runs (108 to 110 atoms): 578 to 2,547 s each on 16 vCPUs (AMD EPYC).", "HSE06 levels in VASP, 4 runs (108 to 110 atoms): 58 to 99 s each on 16 vCPUs (AMD EPYC).", "r²SCAN optical spectrum in VASP, 4 runs (108 to 110 atoms): 314 to 495 s each on 16 vCPUs (AMD EPYC).", "r²SCAN response to a field in VASP (110 atoms): 1,221 s on 16 vCPUs (AMD EPYC).", "r²SCAN+rVV10 force constants in VASP (110 atoms): 467 s on 16 vCPUs (Intel Xeon)."]}